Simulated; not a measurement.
{"series": "Films of N-terminated TiN(111) between Ru(0001) and Rh(111)", "what_changes": "the film's thickness", "about": "These values are gathered from the members' own records, and the series may have further members that aren't given here. A pair of members is compared in the methods that have both. The methods disagree on it if two put it in opposite orders, each by more than any stated margin, and it's otherwise too close to tell if one is within that margin. Signs are counted likewise. A percentage is null where the mean size is within the margin. Agreement between methods doesn't show that they're right.", "quantities": [{"quantity": "the specific resistance at 300 K, in fΩ m²", "methods_and_checks": ["Landauer transmission at zero bias between perfect leads, by plane-wave DFT, with every method on one structure. The value is 1/G − (1/G₁ + 1/G₂)/2, where G₁ and G₂ are the ballistic conductances of the two leads alone. This method missed its lab check. On sharp joins of 27 pairs of elemental metals, the main method differed from the resistances measured in cold, mostly sputtered multilayers by a factor of 1.8 on average, with 16 too high, and several off by over threefold. A magnet counted by a quarter of the sum of its two spins' resistances. Without the 4 pairs that mix most in those samples the mean factor was 1.6. Where two pairs' measurements differ by over 75%, it ordered them rightly 83% of the time. Through a layer of h-BN it was many orders of magnitude under the one measurement, whose transferred sheet may not have been in clean contact. We found no usable measurement for a conducting liner, a residue or a compound's join."], "members": [{"member": "3 atomic planes of N-terminated TiN(111)", "note": "9:7:9 cells of Ru:TiN:Rh, with their closest rows of metal atoms 19° apart and strains of up to 1.4%.", "r²SCAN": 3.07, "PBEsol": 2.59, "LAK": 3.51}, {"member": "7 atomic planes of N-terminated TiN(111)", "note": "9:7:9 cells of Ru:TiN:Rh, with their closest rows of metal atoms 19° apart and strains of up to 1.4%. Other forms, in r²SCAN: 2.09 (0.01 J/m² higher).", "r²SCAN": 2.11, "PBEsol": 1.94, "LAK": 2.23}], "agreement": {"margin": 0.02, "all methods": {"on_each_member's_sign": {"agree": 2, "disagree": 0}, "on_each_pair's_order": {"agree": 1, "disagree": 0}}, "PBEsol against r²SCAN": {"on_each_member's_sign": {"agree": 2, "disagree": 0}, "on_each_pair's_order": {"agree": 1, "disagree": 0}, "mean_difference": -0.325, "mean_absolute_difference_as_percent_of_the_mean_size": 12.5, "mean_absolute_difference_in_changes_between_members_as_percent_of_their_mean_size": 32.3}, "LAK against r²SCAN": {"on_each_member's_sign": {"agree": 2, "disagree": 0}, "on_each_pair's_order": {"agree": 1, "disagree": 0}, "mean_difference": 0.28, "mean_absolute_difference_as_percent_of_the_mean_size": 10.8, "mean_absolute_difference_in_changes_between_members_as_percent_of_their_mean_size": 33.3}}}, {"quantity": "the work of adhesion (the least, where several interfaces were parted), in J/m²", "methods_and_checks": ["Plane-wave DFT, at 0 K, with the other methods as single points. Works of adhesion missed our lab check, on 12 similar pairs, nearly all with Cu. Clean cells at 0 K differed from the measurements, most of which were made hot, by 99% of their size on average (10 too high)."], "members": [{"member": "3 atomic planes of N-terminated TiN(111)", "note": "9:7:9 cells of Ru:TiN:Rh, with their closest rows of metal atoms 19° apart and strains of up to 1.4%.", "r²SCAN": 1.93, "PBEsol": 2.3, "RPBE": 1.09}, {"member": "7 atomic planes of N-terminated TiN(111)", "note": "9:7:9 cells of Ru:TiN:Rh, with their closest rows of metal atoms 19° apart and strains of up to 1.4%.", "r²SCAN": 2.03, "PBEsol": 2.55, "RPBE": 1.26}], "agreement": {"margin": 0.05, "all methods": {"on_each_member's_sign": {"agree": 2, "disagree": 0}, "on_each_pair's_order": {"agree": 1, "disagree": 0}}, "PBEsol against r²SCAN": {"on_each_member's_sign": {"agree": 2, "disagree": 0}, "on_each_pair's_order": {"agree": 1, "disagree": 0}, "mean_difference": 0.445, "mean_absolute_difference_as_percent_of_the_mean_size": 22.5, "mean_absolute_difference_in_changes_between_members_as_percent_of_their_mean_size": 150.0}, "RPBE against r²SCAN": {"on_each_member's_sign": {"agree": 2, "disagree": 0}, "on_each_pair's_order": {"agree": 1, "disagree": 0}, "mean_difference": -0.805, "mean_absolute_difference_as_percent_of_the_mean_size": 40.7, "mean_absolute_difference_in_changes_between_members_as_percent_of_their_mean_size": 70.0}}}]}